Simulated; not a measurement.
{"formula": "YPdIn6", "space_group": "P4/mmm", "property": "optical response and colour of a metal", "method": {"name": "r²SCAN", "program": "dft", "known_error": "In our tests on 21 metals, its reflectance near 633 nm missed the measured one by 4 percentage points in the median, but by 19 to 28 in copper, TiN and AuAl₂, and in an earlier test by 38 in VN."}, "notes": ["The spectrum is that of independent particles, without local fields or spin–orbit coupling. The free electrons' damping isn't calculated, but taken as 0.1 eV. The transitions between bands are smeared by 0.1 eV, and their lifetimes, which would smooth peaks and dips, are left out.", "A reflectance is a flat surface's at normal incidence, and the colour is that of its mirror reflection in daylight. They and ε are means over polarisations. The film is free-standing and has that mean ε, and the sunlight is AM1.5G. The sphere is far smaller than the wavelength, and a value for a range is a mean over photon energy.", "The lowest plasmon is taken as the first energy at which ε₁ rises through zero with an ε₂ under 2, or under 5 if that zero is sharp. The strongest peak of energy loss can lie far higher. Over 8 eV ε₁ often grazes zero, so the plasmon can be many eV wide, and another zero could have counted. Its energy hasn't been tested against measurement."], "structure": {"cell": {"a": 4.513, "c": 9.653}, "sites": [["Y", "1a", 0, 0, 0], ["Pd", "1b", 0, 0, 0.5], ["In", "2h", 0.5, 0.5, 0.1403], ["In", "4i", 0, 0.5, 0.3345]], "relaxed_in": "r²SCAN", "starting_structure": "a guess, made by putting other elements into a known structure and scaling its cell"}, "values": {"unscreened_plasma_energy_of_free_electrons_eV": 4.55, "least_unscreened_plasma_energy_over_polarisations_eV": 4.15, "polarisation_of_plasmon_and_onset": "across c", "lowest_plasmon_eV": 11.92, "interband_onset_eV": null, "reflectance_percent": {"450 nm": 70, "550 nm": 67, "633 nm": 66, "650 nm": 65}, "permittivity_at_633_nm": {"ε1": -7.6, "ε2": 35}, "interband_ε2": {"0.5 eV": 69, "0.75 eV": 65, "1 eV": 46, "1.25 eV": 34, "1.5 eV": 34, "2 eV": 34, "3 eV": 14, "5 eV": 4.4}, "plasmonic_quality_−ε1/ε2_at_633_nm": 0.22, "colour_CIELAB": {"L*": 86, "a*": 0, "b*": -2, "C*": 2}, "sunlight_absorbed_by_an_opaque_piece_percent": 32, "daylight_through_a_10_nm_film_percent": 13, "width_of_hyperbolic_range_eV": 0.0, "absorption_of_a_small_sphere_in_water_um2_per_um3": {"400 to 700 nm": 10, "700 to 1350 nm": 3.9}, "mean_interband_ε2_from_800_to_2500_nm": 48}, "ground_state": {"method": "r²SCAN", "program": "dft", "energy_above_hull_meV_per_atom": 146, "magnetic_order": "none"}, "notes_on_the_results": {"notes": ["The free electrons' plasma energy is 4.55 eV (4.7 across c and 4.1 along c). The plasmon is given for light polarised across c, where the crystal conducts best. That polarisation's ε₁ first rises through zero at 1.34 eV, but with an ε₂ of 32 that is too damped to count as a plasmon. The lowest zero that is sharp, or has little loss, is the plasmon at 11.92 eV.", "For light polarised across c, the ε₂ of the transitions between bands is already over 1 at 0.3 eV, the lowest energy that is looked at, so no onset is given. A clear window, in which it stays under 1 just above the plasmon, is looked for only where the plasmon lies under 5 eV.", "At 633 nm, depending on the polarisation, it reflects 67% across c and 63% along c, a contrast of 4 points.", "The absorption of a small sphere of it in water has no strong, clear peak between 0.5 and 5 eV, but rises to 107 μm² per μm³ by 5 eV. The sphere's plasmon needs ε₁ near −3.5 and a small ε₂.", "From 1.35 eV to 1.76 eV, ε₁ is negative for one polarisation and positive for another. But to count as hyperbolic it has to be larger in size than ε₂ in both, and no such range is 0.05 eV wide. Within that stretch it comes nearest at 1.48 eV, where ε is 3.7 + 34i across c and −11 + 34i along c."]}, "run_times": {"this_property": ["r²SCAN single point with independent-particle optics (8 atoms, 294 k-points, 147-point k-mesh for the optics, 120 bands, k·p interpolation between the k-points): 53 s on 4 vCPUs (AMD EPYC)."]}}